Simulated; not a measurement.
{"formula": "Sr4Th3ZrN8", "space_group": "R-3m", "property": "electric field gradients and quadrupole couplings", "method": {"name": "r²SCAN", "program": "dft", "known_error": "In our tests on 74 crystals, 83 quadrupole couplings of various elements lay typically 10% from the measured ones, and within 25% four times in five, though small ones can be far off."}, "notes": ["The gradients are for atoms at rest. Vzz is the tensor's principal value of largest size. A coupling is the size of eQVzz/h, for the isotope's tabulated quadrupole moment Q (Stone, IAEA, INDC(NDS)-0833, 2021). A site's number counts its element's sites in the structure's order.", "Spin–orbit coupling is left out, which can move the gradients at and beside Th. In our tests it moved some heavy elements' by next to nothing, and Bi's in Bi₂Se₃ by over half.", "We haven't compared a gradient at Th with measurement, so the known error doesn't cover it.", "The remaining notes are on the crystal's structure and ground state.", "With spin–orbit coupling a gap in r²SCAN is usually too narrow, so it needn't be nearer the real one than the gap without."], "values": {"sites": {"Sr1": {"Vzz_1e21_V_per_m2": -3.71, "asymmetry": 0.0, "isotope": "87Sr", "quadrupole_coupling_size_MHz": 27.4, "highest_NQR_line_MHz": 4.57}, "Sr2": {"Vzz_1e21_V_per_m2": -6.87, "asymmetry": 0.2, "isotope": "87Sr", "quadrupole_coupling_size_MHz": 50.6, "highest_NQR_line_MHz": 8.41}, "Th": {"Vzz_1e21_V_per_m2": 41.3, "asymmetry": 0.23, "isotope": "229Th", "quadrupole_coupling_size_MHz": 3107, "highest_NQR_line_MHz": 923}, "Zr": {"Vzz_1e21_V_per_m2": 3.17, "asymmetry": 0.0, "isotope": "91Zr", "quadrupole_coupling_size_MHz": 13.5, "highest_NQR_line_MHz": 4.05}, "N1": {"Vzz_1e21_V_per_m2": 1.46, "asymmetry": 0.0, "Vzz_axis": "along c", "isotope": "14N", "quadrupole_coupling_size_MHz": 0.722, "highest_NQR_line_MHz": 0.541}, "N2": {"Vzz_1e21_V_per_m2": 1.85, "asymmetry": 0.57, "Vzz_axis": "at 12° to its shortest bond (to Zr)", "isotope": "14N", "quadrupole_coupling_size_MHz": 0.917, "highest_NQR_line_MHz": 0.819}}}, "structure": {"cell": {"a": 7.282, "c": 18.12}, "sites": [["Sr", "3a", 0, 0, 0], ["Sr", "9e", 0.5, 0, 0], ["Th", "9d", 0.5, 0, 0.5], ["Zr", "3b", 0, 0, 0.5], ["N", "6c", 0, 0, 0.2371], ["N", "18h", 0.1591, 0.8409, 0.5688]], "relaxed_in": "r²SCAN", "starting_structure": "a calculated one from the Alexandria database"}, "ground_state": {"method": "r²SCAN", "program": "dft", "energy_above_hull_meV_per_atom": 38, "magnetic_order": "none"}, "notes_on_the_results": {"notes": ["By Löwdin's projections, N1's p orbital along the axis of Vzz holds 1.36 electrons, and the two across it 1.40 each on average; N2's p orbital along the axis of Vzz holds 1.37 electrons, and the two across it 1.41 each on average. These counts move charge from anions to cations, so they compare only between sites with like neighbours, and to about 0.03 electron. In our tests an imbalance of under 0.2 electron followed the gradient poorly.", "The remaining notes are on the crystal's structure and ground state.", "At its size, the gap in r²SCAN is typically 20 to 40% too narrow, by our tests, and can be under half the real one."]}, "run_times": {"this_property": ["r²SCAN single point with electric field gradients (16 atoms, 5×5×5 k-mesh): 18 s on 4 vCPUs (Intel Xeon).", "r²SCAN single point (16 atoms, 5×5×5 k-mesh): 30 s on 4 vCPUs (Intel Xeon).", "Together these used 3.2 vCPU-minutes."]}}